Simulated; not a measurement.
{"formula": "LaGd2Mg3CdIn2", "space_group": "Amm2", "property": "plasma frequency and Fermi velocity", "method": {"name": "r²SCAN", "program": "The DFT code and BoltzTraP2 26.3.1", "known_error": "In our tests on 28 metals, its plasma frequencies missed the measured ones by 13% in the median and were mostly too high, most of all in the magnets Fe and FeSn, at 1.7 and 2.6 times the measured."}, "notes": ["BoltzTraP2 interpolated the bands from 548 irreducible k-points. The sums over the Fermi surface are at 300 K, without spin–orbit coupling. The plasma frequency is Drude's, unscreened. All electrons are taken to have one mean free path λ, which isn't calculated. Correlations that make electrons heavier are left out.", "These are the figures of the magnetic order that is given, and can change much with that order.", "The remaining notes are on the crystal's structure and ground state.", "r²SCAN can choose the wrong magnetic order in a metal."], "values": {"plasma_frequency_eV": 1.81, "rms_fermi_velocity_1e5_m_per_s": 2.79, "resistivity_times_mean_free_path_1e-16_ohm_m2": 45.3, "lowest_plasma_frequency_eV": 1.14, "highest_plasma_frequency_eV": 2.66, "resistivity_times_mean_free_path_along_best_axis_1e-16_ohm_m2": 22.8, "resistivity_times_mean_free_path_along_worst_axis_1e-16_ohm_m2": 97.7}, "structure": {"cell": {"a": 4.733, "b": 13.386, "c": 7.588}, "sites": [["La", "2a", 0, 0, 0], ["Gd", "4d", 0, 0.2123, 0.3661], ["Mg", "2b", 0.5, 0, 0.3358], ["Mg", "4e", 0.5, 0.1199, 0.6937], ["Cd", "2a", 0, 0, 0.5639], ["In", "4e", 0.5, 0.1705, 0.0782]], "relaxed_in": "r²SCAN", "starting_structure": "a calculated one from the Open Quantum Materials Database"}, "ground_state": {"method": "r²SCAN", "program": "dft", "energy_above_hull_meV_per_atom": 0, "magnetic_order": "antiferromagnetic"}, "notes_on_the_results": {"notes": ["The plasma frequency is 2.66 eV along a, 1.22 along c and 1.14 along b, with a root mean square of 1.81. On their own k-mesh, these sums have 0.43 states per eV and atom at the Fermi level.", "The resistivity times λ is 22.8 × 10⁻¹⁶ Ω m² along a, 83.3 along c and 97.7 along b, with a harmonic mean of 45.3."]}, "run_times": {"this_property": ["r²SCAN single point with band energies, 8 runs (18 atoms, 192 k-points, spin-polarised): from 67 s (bands at 40 k-points) to 7.1 min (bands at 320 k-points) on 16 vCPUs, summing to 30 min.", "BoltzTraP2, band interpolation and Boltzmann transport, 4 runs (18 atoms): from 2 s (24 bands, 40 irreducible k-points) to 5 s (26 bands, 548 irreducible k-points) on 4 vCPUs (Intel Xeon), summing to 13 s.", "Together these used 8.1 vCPU-hours."]}}